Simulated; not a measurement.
{"formula": "C19H13ClN2O2", "space_group": "P-1", "property": "electric field gradients and quadrupole couplings", "method": {"name": "r²SCAN+rVV10", "program": "dft", "known_error": "In our tests on 74 crystals, 83 quadrupole couplings of various elements lay typically 10% from the measured ones, and within 25% four times in five, though small ones can be far off."}, "notes": ["The gradients are for atoms at rest. Vzz is the tensor's principal value of largest size. A coupling is the size of eQVzz/h, for the isotope's tabulated quadrupole moment Q (Stone, IAEA, INDC(NDS)-0833, 2021). A site's number counts its element's sites in the structure's order.", "Our tests had no ²H, and no ¹⁴N in a molecule. Where water or a CH₃, NH₃ or NH₄ group turns, a measured coupling is an average, and can be far smaller."], "caution": "Some of these results are doubtful; see the notes after them.", "values": {"sites": {"C1": {"Vzz_1e21_V_per_m2": 0.65, "asymmetry": 0.77}, "C2": {"Vzz_1e21_V_per_m2": 2.54, "asymmetry": 0.53}, "C3": {"Vzz_1e21_V_per_m2": 1.63, "asymmetry": 0.29}, "C4": {"Vzz_1e21_V_per_m2": 2.33, "asymmetry": 0.63}, "C5": {"Vzz_1e21_V_per_m2": 3.48, "asymmetry": 0.1}, "C6": {"Vzz_1e21_V_per_m2": 3.44, "asymmetry": 0.04}, "C7": {"Vzz_1e21_V_per_m2": 3.41, "asymmetry": 0.82}, "C8": {"Vzz_1e21_V_per_m2": 2.26, "asymmetry": 0.71}, "C9": {"Vzz_1e21_V_per_m2": 2.79, "asymmetry": 0.05}, "C10": {"Vzz_1e21_V_per_m2": 3.35, "asymmetry": 0.08}, "C11": {"Vzz_1e21_V_per_m2": 3.39, "asymmetry": 0.85}, "C12": {"Vzz_1e21_V_per_m2": 3.44, "asymmetry": 0.14}, "C13": {"Vzz_1e21_V_per_m2": 2.44, "asymmetry": 0.43}, "C14": {"Vzz_1e21_V_per_m2": 1.53, "asymmetry": 0.17}, "C15": {"Vzz_1e21_V_per_m2": -2.62, "asymmetry": 0.6}, "C16": {"Vzz_1e21_V_per_m2": 2.67, "asymmetry": 0.27}, "C17": {"Vzz_1e21_V_per_m2": 2.93, "asymmetry": 0.13}, "C18": {"Vzz_1e21_V_per_m2": 2.59, "asymmetry": 0.26}, "C19": {"Vzz_1e21_V_per_m2": -3.6, "asymmetry": 0.89}, "H1": {"Vzz_1e21_V_per_m2": 2.78, "asymmetry": 0.03, "isotope": "2H", "quadrupole_coupling_size_MHz": 0.192, "highest_NQR_line_MHz": 0.146}, "H2": {"Vzz_1e21_V_per_m2": 2.89, "asymmetry": 0.06, "isotope": "2H", "quadrupole_coupling_size_MHz": 0.2, "highest_NQR_line_MHz": 0.153}, "H3": {"Vzz_1e21_V_per_m2": 2.78, "asymmetry": 0.02, "isotope": "2H", "quadrupole_coupling_size_MHz": 0.192, "highest_NQR_line_MHz": 0.145}, "H4": {"Vzz_1e21_V_per_m2": 2.85, "asymmetry": 0.05, "isotope": "2H", "quadrupole_coupling_size_MHz": 0.197, "highest_NQR_line_MHz": 0.15}, "H5": {"Vzz_1e21_V_per_m2": 2.79, "asymmetry": 0.03, "isotope": "2H", "quadrupole_coupling_size_MHz": 0.193, "highest_NQR_line_MHz": 0.146}, "H6": {"Vzz_1e21_V_per_m2": 2.83, "asymmetry": 0.05, "isotope": "2H", "quadrupole_coupling_size_MHz": 0.196, "highest_NQR_line_MHz": 0.149}, "H7": {"Vzz_1e21_V_per_m2": 2.83, "asymmetry": 0.05, "isotope": "2H", "quadrupole_coupling_size_MHz": 0.195, "highest_NQR_line_MHz": 0.149}, "H8": {"Vzz_1e21_V_per_m2": 2.97, "asymmetry": 0.07, "isotope": "2H", "quadrupole_coupling_size_MHz": 0.205, "highest_NQR_line_MHz": 0.157}, "H9": {"Vzz_1e21_V_per_m2": 2.77, "asymmetry": 0.07, "isotope": "2H", "quadrupole_coupling_size_MHz": 0.192, "highest_NQR_line_MHz": 0.147}, "H10": {"Vzz_1e21_V_per_m2": 2.99, "asymmetry": 0.11, "isotope": "2H", "quadrupole_coupling_size_MHz": 0.207, "highest_NQR_line_MHz": 0.161}, "H11": {"Vzz_1e21_V_per_m2": 2.75, "asymmetry": 0.04, "isotope": "2H", "quadrupole_coupling_size_MHz": 0.19, "highest_NQR_line_MHz": 0.145}, "H12": {"Vzz_1e21_V_per_m2": 2.89, "asymmetry": 0.06, "isotope": "2H", "quadrupole_coupling_size_MHz": 0.2, "highest_NQR_line_MHz": 0.153}, "H13": {"Vzz_1e21_V_per_m2": 2.85, "asymmetry": 0.07, "isotope": "2H", "quadrupole_coupling_size_MHz": 0.197, "highest_NQR_line_MHz": 0.151}, "O1": {"Vzz_1e21_V_per_m2": -15.7, "asymmetry": 0.11, "isotope": "17O", "quadrupole_coupling_size_MHz": 9.71, "highest_NQR_line_MHz": 2.9}, "O2": {"Vzz_1e21_V_per_m2": -15.7, "asymmetry": 0.12, "isotope": "17O", "quadrupole_coupling_size_MHz": 9.74, "highest_NQR_line_MHz": 2.91}, "N1": {"Vzz_1e21_V_per_m2": -10.2, "asymmetry": 0.69, "isotope": "14N", "quadrupole_coupling_size_MHz": 5.03, "highest_NQR_line_MHz": 4.63}, "N2": {"Vzz_1e21_V_per_m2": -10.4, "asymmetry": 0.76, "isotope": "14N", "quadrupole_coupling_size_MHz": 5.16, "highest_NQR_line_MHz": 4.85}, "Cl": {"Vzz_1e21_V_per_m2": 33.7, "asymmetry": 0.1, "Vzz_axis": "towards a neighbouring C", "isotope": "35Cl", "quadrupole_coupling_size_MHz": 66.7, "highest_NQR_line_MHz": 33.4}}}, "structure": {"cell": {"a": 5.757, "b": 9.684, "c": 14.017, "alpha": 94.95, "beta": 97.11, "gamma": 99.18}, "sites": [["C", "2i", 0.0321, 0.1846, 0.4805], ["C", "2i", 0.0377, 0.6694, 0.3661], ["C", "2i", 0.0724, 0.3113, 0.5525], ["C", "2i", 0.0974, 0.319, 0.1258], ["C", "2i", 0.0809, 0.773, 0.0638], ["C", "2i", 0.1166, 0.1787, 0.981], ["C", "2i", 0.1463, 0.378, 0.2281], ["C", "2i", 0.0989, 0.6317, 0.919], ["C", "2i", 0.1926, 0.9089, 0.332], ["C", "2i", 0.2094, 0.2244, 0.0771], ["C", "2i", 0.1796, 0.5349, 0.8473], ["C", "2i", 0.1922, 0.6764, 0.0145], ["C", "2i", 0.2132, 0.766, 0.3277], ["C", "2i", 0.2268, 0.438, 0.5451], ["C", "2i", 0.2126, 0.5332, 0.6211], ["C", "2i", 0.3569, 1.0071, 0.2985], ["C", "2i", 0.4064, 0.724, 0.288], ["C", "2i", 0.43, 0.1792, 0.7476], ["C", "2i", 0.4567, 0.0389, 0.7418], ["H", "2i", 0.0619, 0.2159, 0.4094], ["H", "2i", 0.042, 0.9429, 0.3603], ["H", "2i", 0.1558, 0.1132, 0.4995], ["H", "2i", 0.1487, 0.8115, 0.1385], ["H", "2i", 0.1481, 0.8747, 0.5253], ["H", "2i", 0.1972, 0.1035, 0.9402], ["H", "2i", 0.3618, 0.1869, 0.1128], ["H", "2i", 0.3242, 0.4577, 0.4853], ["H", "2i", 0.3378, 0.1169, 0.3016], ["H", "2i", 0.3004, 0.6399, 0.6433], ["H", "2i", 0.345, 0.6382, 0.0494], ["H", "2i", 0.2835, 0.2139, 0.7787], ["H", "2i", 0.4353, 0.6162, 0.2867], ["O", "2i", 0.2849, 0.3527, 0.2935], ["O", "2i", 0.3471, 0.4741, 0.854], ["N", "2i", 0.015, 0.5279, 0.7622], ["N", "2i", 0.0491, 0.4691, 0.6741], ["Cl", "2i", 0.2548, 0.9172, 0.7885]], "relaxed_in": "r²SCAN+rVV10", "starting_structure": "a measured one from the Crystallography Open Database"}, "ground_state": {"method": "r²SCAN+rVV10", "program": "dft", "energy_above_hull_meV_per_atom": 276, "magnetic_order": "none"}, "notes_on_the_results": {"notes": ["By Löwdin's projections, Cl's p orbital along the axis of Vzz holds 1.29 electrons, and the two across it 1.94 each on average. These counts move charge from anions to cations, so they compare only between sites with like neighbours, and to about 0.03 electron. In our tests such counts followed large changes of a gradient, but not always those of about 10%.", "Where the asymmetry is near 1, Vzz's sign and axis say little.", "The remaining notes are on the crystal's structure and ground state.", "Its volume ends 7% smaller than in the measured structure from which it began. The calculation leaves out thermal and zero-point expansion.", "In our tests on crystals of molecules, so narrow a gap in r²SCAN+rVV10 was typically 25 to 40% narrower than HSE06's, which may itself be too narrow."]}, "run_times": {"this_property": ["r²SCAN+rVV10 single point with electric field gradients (74 atoms, 56 k-points): 91 s on 16 vCPUs (Intel Xeon).", "r²SCAN+rVV10 single point (74 atoms, 56 k-points): 87 s on 16 vCPUs (Intel Xeon).", "Together these used 47 vCPU-minutes."]}}